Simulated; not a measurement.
{"material": "amorphous SiO₂/largely crystalline HfO₂ with an oxide layer of 75% La and 25% Ga", "family": "dipole layers between amorphous silica and largely crystalline hafnia", "design": {"dopant": "La", "codopant": "Ga", "share": 25}, "added_cations_1e14_per_cm2": {"Ga": 1.81, "La": 5.44}, "method": "Learned potentials made this structure. NEP89 quenched the two films, and PET-MAD relaxed them, and then, with every mass set to 25 u, melted the middle of the stack at 5000 K, held it at 3200 K for 4.5 ps, cooled it to 1400 K in 9 ps and then to 100 K, and relaxed it. r²SCAN at 500 eV (PAW, Γ point, dipole correction) then relaxed it for up to 12 steps, towards 0.12 eV/Å. Atoms tagged 0 stayed where the potentials put them, and those tagged 2 moved as one body. The undoped stacks' and crystalline oxides' values were calculated beforehand in the DFT code, with the same PAW files. A threshold shift is the vacuum step of a blank, which is the same stack with a layer of HfO₂, less this stack's.", "check_against_measurements": "This method missed its check: for six elements, differences between mean shifts were 0.32 V off, where 0.25 was allowed and predicting no change gives 0.44. That supports a large change's direction, and not its size. The other quantities are unchecked. No measured shift was compared for Ga.", "limits": "There is no silicon channel, gate metal or fixed charge, and the layer was put at the interface by hand. The potentials have no explicit long-range electrostatics. PET-MAD's energies favour large dipoles more than r²SCAN's do, so it probably exaggerates differences between layers. The slab's free faces can set its gap. The melt's height is fixed by an assumed volume for each oxide, which the added thickness mostly repeats.", "note": "This is one small glass. Its step scatters from glass to glass by 0.6 to 1.2 V, depending on the layer, so only the mean of many is a prediction. A state's shares are as the DFT code divides it among the atoms, and another division would give other shares.", "zero_of_the_shifts": "The blank only adds HfO₂ to HfO₂, which should shift nothing, yet its vacuum step lies 0.26 ± 0.05 V from that of the stack with no layer, for an unknown cause. So the zero of these shifts is unsure by about that much, and those from the blank were mostly more negative than the measured ones.", "threshold_shift_of_all_cells_V": {"mean": -0.557, "standard_error": 0.062, "cells": 128, "mean_from_the_stack_with_no_layer": -0.292}, "r2SCAN": {"vacuum_step_hafnia_less_silica_eV": -1.618, "slab_gap_eV": 4.384, "highest_filled_state_shares": {"O": 0.94, "Si": 0.0, "Hf": 0.04, "La": 0.01, "Ga": 0.0}, "lowest_empty_state_shares": {"O": 0.48, "Si": 0.01, "Hf": 0.33, "La": 0.13, "Ga": 0.05}, "threshold_shift_V": -0.062, "largest_force_left_eV_per_angstrom": 0.072, "dopants": {"Ga": {"effective_coordination_number": 3.94, "oxygen_bond_angstrom": 1.844, "share_of_its_oxygens_on_Si": 0.25, "share_of_its_oxygens_on_Hf": 0.38}, "La": {"effective_coordination_number": 5.26, "oxygen_bond_angstrom": 2.419, "share_of_its_oxygens_on_Si": 0.36, "share_of_its_oxygens_on_Hf": 0.6}}, "Si_O_Si_bridges": 43, "oxygens_on_one_Si": 10, "O_O_bonds": 0}, "structure_from_the_learned_potentials": {"cell_angstrom": [10.5, 10.5, 30.0], "elements": "O O Si O O Si O Si Si O O O Si O O O O O O O O O O Si O O O O O Si Si O Si Si O O O O Si O O O O Si Si O Si Si Si O O Si Si O Si O O O Si O O O Si O Si O O Si O O O Si O O Hf O O O Hf O Hf O O O O O O Hf O O Hf O O O O O Hf O Hf O Hf O Hf O Hf Hf O Hf Hf Hf O Hf O O Hf O O Hf O Hf O Hf O O O O O O O O Hf Hf O Hf O O O O Hf O Hf O O O O La La La Ga O O O La O La O Ga O O O O La O O", "tags": "10111001000001111011110001100110010111100010001010000010110100100001101012122121121112211211112112221122221222212121212211221221111211122221121211111111111111111111", "positions_angstrom": [[6.583, 6.939, 11.294], [4.267, 9.809, 9.082], [4.58, 1.511, 11.405], [7.731, 5.044, 16.515], [10.438, 2.83, 13.648], [1.011, 0.326, 7.034], [6.202, 9.382, 7.161], [1.945, 8.358, 14.84], [4.406, 6.244, 7.503], [1.91, 1.123, 5.933], [3.037, 5.492, 7.894], [6.726, 3.792, 5.474], [10.164, 8.204, 6.922], [1.084, 6.364, 10.308], [1.12, 6.967, 14.781], [6.168, 1.483, 10.915], [8.339, 2.695, 11.972], [7.624, 4.59, 7.892], [2.346, 9.623, 10.848], [8.92, 8.405, 14.4], [4.315, 2.893, 12.215], [3.448, 1.386, 10.211], [8.337, 10.475, 8.152], [10.288, 6.881, 9.463], [7.386, 8.302, 9.2], [1.844, 3.923, 9.606], [7.829, 9.168, 11.75], [5.408, 3.419, 7.755], [9.9, 5.67, 8.457], [3.303, 9.333, 12.14], [5.401, 7.012, 12.397], [10.489, 1.35, 7.74], [3.357, 1.663, 6.46], [1.337, 4.835, 10.832], [8.288, 2.269, 6.82], [10.463, 4.173, 11.37], [2.456, 4.817, 11.98], [0.426, 4.42, 15.964], [7.747, 7.919, 10.724], [9.252, 4.658, 5.97], [2.946, 2.609, 7.741], [0.332, 9.541, 6.309], [4.2, 8.008, 11.914], [2.288, 4.052, 8.069], [7.985, 3.82, 6.502], [8.599, 2.178, 9.456], [7.452, 2.489, 10.626], [4.647, 9.438, 7.541], [2.887, 10.471, 9.568], [0.233, 6.815, 6.287], [1.908, 10.267, 8.259], [6.268, 4.406, 8.745], [8.918, 1.454, 8.058], [4.84, 5.424, 6.137], [0.028, 2.983, 15.303], [10.433, 8.205, 8.536], [2.354, 9.114, 13.434], [6.642, 3.85, 10.195], [7.622, 9.087, 7.815], [9.158, 7.122, 10.603], [4.16, 0.255, 6.688], [5.475, 5.844, 8.712], [9.504, 3.691, 12.577], [4.175, 7.852, 7.294], [10.364, 5.351, 6.925], [8.543, 8.26, 6.762], [1.026, 4.237, 7.068], [3.769, 4.332, 12.802], [4.887, 5.504, 12.601], [4.233, 2.712, 5.544], [1.129, 9.516, 15.658], [5.255, 3.833, 6.159], [8.48, 6.305, 18.806], [6.735, 0.748, 24.466], [7.108, 2.51, 20.428], [6.738, 4.247, 24.476], [1.484, 0.746, 24.467], [7.041, 10.32, 14.671], [2.779, 9.488, 24.098], [3.296, 5.936, 18.676], [7.259, 5.969, 20.497], [9.505, 2.496, 22.707], [8.152, 0.732, 20.693], [0.369, 0.757, 20.866], [0.5, 4.22, 20.577], [9.176, 7.748, 24.519], [6.783, 5.994, 22.514], [4.446, 4.218, 19.204], [5.676, 4.211, 20.902], [6.78, 9.498, 22.509], [1.807, 6.002, 20.274], [0.674, 1.951, 18.637], [5.684, 7.685, 20.824], [8.239, 7.781, 20.84], [6.784, 2.504, 22.512], [0.579, 6.32, 18.709], [9.515, 0.669, 19.151], [1.532, 5.992, 22.514], [2.782, 2.492, 24.1], [6.736, 7.749, 24.468], [6.972, 9.516, 20.424], [8.229, 4.218, 20.446], [8.031, 9.494, 24.093], [4.252, 9.49, 22.707], [0.118, 0.746, 22.993], [8.032, 2.494, 24.097], [3.251, 2.594, 18.766], [8.032, 5.995, 24.1], [2.78, 5.99, 24.102], [0.117, 7.745, 22.994], [3.925, 7.742, 24.524], [4.498, 0.885, 18.889], [3.93, 4.24, 24.526], [5.483, 7.472, 17.114], [5.366, 7.742, 22.997], [0.467, 7.737, 20.896], [4.254, 5.992, 22.714], [1.29, 0.414, 17.164], [1.484, 7.742, 24.47], [0.121, 4.245, 22.997], [2.954, 7.939, 20.19], [1.8, 9.586, 20.466], [9.176, 0.742, 24.518], [9.503, 9.496, 22.701], [0.556, 9.526, 18.871], [3.924, 0.737, 24.52], [1.534, 2.502, 22.513], [5.387, 0.907, 16.993], [3.07, 10.291, 17.837], [2.958, 0.693, 20.432], [4.641, 7.584, 19.086], [5.371, 4.244, 23.001], [2.961, 4.284, 20.611], [1.811, 2.5, 20.322], [5.806, 2.633, 18.878], [4.257, 2.494, 22.713], [1.53, 9.493, 22.51], [9.18, 4.243, 24.52], [5.366, 0.742, 22.994], [5.878, 5.866, 19.016], [9.65, 7.825, 19.343], [1.487, 4.244, 24.475], [8.387, 9.41, 18.921], [9.504, 5.995, 22.71], [8.865, 4.918, 13.364], [9.686, 4.302, 18.472], [6.797, 2.653, 16.637], [5.16, 9.413, 15.91], [7.383, 8.914, 13.497], [4.926, 4.444, 17.005], [8.337, 2.274, 18.634], [9.729, 0.268, 17.091], [9.428, 0.141, 14.885], [3.304, 7.909, 15.599], [9.345, 6.255, 15.015], [3.424, 4.27, 14.363], [6.215, 5.801, 17.103], [5.462, 9.457, 18.954], [1.101, 1.826, 15.732], [9.02, 2.553, 15.752], [6.008, 7.692, 13.773], [2.75, 5.497, 16.061], [4.283, 0.163, 12.338], [5.643, 0.785, 20.764]]}, "structure_after_r2SCAN": {"cell_angstrom": [10.5, 10.5, 30.0], "elements": "O O Si O O Si O Si Si O O O Si O O O O O O O O O O Si O O O O O Si Si O Si Si O O O O Si O O O O Si Si O Si Si Si O O Si Si O Si O O O Si O O O Si O Si O O Si O O O Si O O Hf O O O Hf O Hf O O O O O O Hf O O Hf O O O O O Hf O Hf O Hf O Hf O Hf Hf O Hf Hf Hf O Hf O O Hf O O Hf O Hf O Hf O O O O O O O O Hf Hf O Hf O O O O Hf O Hf O O O O La La La Ga O O O La O La O Ga O O O O La O O", "tags": "10111001000001111011110001100110010111100010001010000010110100100001101012122121121112211211112112221122221222212121212211221221111211122221121211111111111111111111", "positions_angstrom": [[6.622, 6.891, 11.284], [4.267, 9.809, 9.082], [4.584, 1.49, 11.377], [7.801, 4.973, 16.389], [10.51, 2.936, 13.513], [1.011, 0.326, 7.034], [6.202, 9.382, 7.161], [1.98, 8.296, 14.776], [4.406, 6.244, 7.503], [1.91, 1.123, 5.933], [3.037, 5.492, 7.894], [6.726, 3.792, 5.474], [10.164, 8.204, 6.922], [1.107, 6.378, 10.279], [1.132, 6.928, 14.677], [6.168, 1.47, 10.884], [8.335, 2.68, 11.953], [7.624, 4.59, 7.892], [2.333, 9.613, 10.827], [8.852, 8.358, 14.356], [4.322, 2.867, 12.197], [3.437, 1.384, 10.198], [8.337, 10.475, 8.152], [10.288, 6.881, 9.463], [7.386, 8.302, 9.2], [1.86, 3.914, 9.602], [7.819, 9.171, 11.714], [5.408, 3.419, 7.755], [9.9, 5.67, 8.457], [3.348, 9.283, 12.06], [5.387, 6.984, 12.326], [10.489, 1.35, 7.74], [3.357, 1.663, 6.46], [1.333, 4.845, 10.801], [8.288, 2.269, 6.82], [10.417, 4.216, 11.257], [2.435, 4.796, 11.962], [0.442, 4.356, 15.904], [7.755, 7.906, 10.712], [9.252, 4.658, 5.97], [2.946, 2.609, 7.741], [0.332, 9.541, 6.309], [4.213, 7.956, 11.739], [2.288, 4.052, 8.069], [7.985, 3.82, 6.502], [8.599, 2.178, 9.456], [7.445, 2.482, 10.61], [4.647, 9.438, 7.541], [2.883, 10.471, 9.56], [0.233, 6.815, 6.287], [1.908, 10.267, 8.259], [6.268, 4.406, 8.745], [8.918, 1.454, 8.058], [4.84, 5.424, 6.137], [0.081, 2.947, 15.16], [10.433, 8.205, 8.536], [2.469, 9.026, 13.388], [6.64, 3.848, 10.192], [7.622, 9.087, 7.815], [9.175, 7.13, 10.608], [4.16, 0.255, 6.688], [5.475, 5.844, 8.712], [9.492, 3.728, 12.484], [4.175, 7.852, 7.294], [10.364, 5.351, 6.925], [8.543, 8.26, 6.762], [1.026, 4.237, 7.068], [3.752, 4.303, 12.772], [4.874, 5.48, 12.574], [4.233, 2.712, 5.544], [1.154, 9.484, 15.526], [5.255, 3.833, 6.159], [8.595, 6.314, 18.617], [6.902, 0.724, 24.294], [7.235, 2.495, 20.248], [6.905, 4.224, 24.304], [1.651, 0.722, 24.295], [7.044, 10.354, 14.573], [2.947, 9.465, 23.926], [3.416, 5.916, 18.536], [7.402, 5.965, 20.32], [9.672, 2.472, 22.535], [8.283, 0.711, 20.543], [0.512, 0.731, 20.7], [0.634, 4.198, 20.415], [9.344, 7.724, 24.347], [6.95, 5.971, 22.342], [4.574, 4.191, 19.05], [5.816, 4.181, 20.734], [6.947, 9.474, 22.337], [1.937, 5.98, 20.102], [0.786, 1.94, 18.472], [5.836, 7.666, 20.651], [8.397, 7.763, 20.685], [6.951, 2.481, 22.34], [0.715, 6.295, 18.536], [9.625, 0.659, 18.995], [1.699, 5.968, 22.342], [2.949, 2.468, 23.928], [6.903, 7.725, 24.296], [7.099, 9.507, 20.25], [8.354, 4.21, 20.274], [8.198, 9.471, 23.921], [4.419, 9.467, 22.535], [0.285, 0.722, 22.821], [8.2, 2.47, 23.925], [3.357, 2.588, 18.6], [8.199, 5.971, 23.928], [2.948, 5.966, 23.93], [0.284, 7.721, 22.822], [4.092, 7.718, 24.353], [4.608, 0.876, 18.719], [4.097, 4.217, 24.354], [5.609, 7.464, 16.956], [5.533, 7.719, 22.825], [0.613, 7.718, 20.724], [4.422, 5.969, 22.542], [1.381, 0.397, 17.002], [1.651, 7.718, 24.298], [0.288, 4.222, 22.825], [3.093, 7.927, 20.03], [1.93, 9.561, 20.29], [9.344, 0.719, 24.346], [9.67, 9.472, 22.529], [0.679, 9.509, 18.699], [4.092, 0.713, 24.348], [1.702, 2.478, 22.341], [5.442, 0.915, 16.826], [3.179, 10.281, 17.632], [3.087, 0.666, 20.245], [4.768, 7.575, 18.926], [5.538, 4.221, 22.829], [3.097, 4.265, 20.46], [1.938, 2.481, 20.149], [5.915, 2.604, 18.71], [4.424, 2.471, 22.541], [1.697, 9.469, 22.339], [9.347, 4.219, 24.348], [5.533, 0.719, 22.823], [5.995, 5.847, 18.86], [9.78, 7.81, 19.181], [1.654, 4.221, 24.303], [8.506, 9.391, 18.765], [9.672, 5.971, 22.538], [8.797, 4.947, 13.232], [9.792, 4.27, 18.315], [6.845, 2.636, 16.409], [5.149, 9.417, 15.783], [7.338, 8.915, 13.443], [5.013, 4.43, 16.869], [8.45, 2.256, 18.482], [9.816, 0.252, 16.953], [9.462, 0.094, 14.764], [3.294, 7.843, 15.604], [9.37, 6.222, 14.897], [3.409, 4.218, 14.326], [6.301, 5.783, 16.953], [5.57, 9.447, 18.784], [1.15, 1.775, 15.539], [9.07, 2.474, 15.557], [5.927, 7.73, 13.696], [2.771, 5.47, 16.028], [4.32, 0.112, 12.277], [5.78, 0.765, 20.596]]}, "run_times": ["melt and quench of 2 cells with the learned potential PET-MAD, 64 runs (164 atoms): 2,234 to 7,259 s each on 4 vCPUs (AMD EPYC, Intel Xeon).", "r²SCAN relaxation, 128 runs (164 atoms): 120 to 1,363 s each on 16 vCPUs (AMD EPYC, Intel Xeon).", "HSE06 single point, 4 runs (164 atoms): 431 to 812 s each on 16 vCPUs (AMD EPYC, Intel Xeon)."]}